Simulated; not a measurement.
{"formula": "C10H18N2O2", "space_group": "P-1", "property": "band gap under pressure", "method": {"name": "r²SCAN+rVV10, from cells of slightly less and more volume with the shape and atoms relaxed, at 0 K", "program": "dft", "known_error": "In our tests of r²SCAN on nine mostly stiff crystals without moments, the gap's dE/d ln V was on average 1.0 eV from the measured one and its dE/dP 7 meV per GPa, though a soft crystal's error per GPa can be many times that."}, "notes": ["Its molecules, chains or layers are only weakly bound to one another, so the modulus, and any slope per GPa, is rough.", "The remaining notes are on the crystal's structure and ground state.", "In a crystal of molecules, the gap in r²SCAN+rVV10 was typically 35 to 45% narrower than by G₀W₀ in our tests."], "caution": "Some of these results are doubtful; see the notes after them.", "values": {"gap_slope_with_pressure_meV_per_GPa": -53.0, "gap_slope_with_log_volume_eV": 0.51, "least_direct_gap_slope_with_log_volume_eV": 1.0, "hydrostatic_bulk_modulus_GPa": 9.6}, "structure": {"cell": {"a": 7.019, "b": 7.182, "c": 11.379, "alpha": 88.26, "beta": 73.13, "gamma": 83.1}, "sites": [["C", "2i", 0.0608, 0.2704, 0.1873], ["C", "2i", 0.0575, 0.9405, 0.3387], ["C", "2i", 0.0651, 0.6163, 0.5977], ["C", "2i", 0.1147, 0.729, 0.6967], ["C", "2i", 0.1299, 0.9286, 0.648], ["C", "2i", 0.1328, 0.8674, 0.1144], ["C", "2i", 0.2122, 0.9452, 0.2123], ["C", "2i", 0.2513, 0.1505, 0.1843], ["C", "2i", 0.3098, 0.6345, 0.7163], ["C", "2i", 0.4053, 0.8274, 0.2174], ["H", "2i", 0.0095, 0.0551, 0.8889], ["H", "2i", 0.0189, 0.7986, 0.3604], ["H", "2i", 0.0464, 0.4732, 0.6299], ["H", "2i", 0.0703, 0.3216, 0.4238], ["H", "2i", 0.1087, 0.7206, 0.1327], ["H", "2i", 0.1271, 0.9802, 0.4077], ["H", "2i", 0.1495, 0.4672, 0.9442], ["H", "2i", 0.1898, 0.6111, 0.5136], ["H", "2i", 0.24, 0.8747, 0.0233], ["H", "2i", 0.2936, 0.4889, 0.7432], ["H", "2i", 0.3133, 0.1998, 0.2543], ["H", "2i", 0.3508, 0.7054, 0.7873], ["H", "2i", 0.3614, 0.1618, 0.0952], ["H", "2i", 0.3784, 0.6814, 0.2385], ["H", "2i", 0.4316, 0.6331, 0.6311], ["H", "2i", 0.4496, 0.138, 0.4825], ["H", "2i", 0.4633, 0.8796, 0.288], ["H", "2i", 0.4786, 0.1724, 0.8706], ["O", "2i", 0.2026, 0.3779, -0.0016], ["O", "2i", 0.307, 0.1451, 0.5324], ["N", "2i", 0.0345, 0.3758, 0.0996], ["N", "2i", 0.304, 0.9668, 0.5862]], "relaxed_in": "r²SCAN+rVV10", "starting_structure": "a measured one from the Crystallography Open Database"}, "ground_state": {"method": "r²SCAN+rVV10", "program": "dft", "energy_above_hull_meV_per_atom": 214, "band_gap_eV": 4.57, "magnetic_order": "none"}, "notes_on_the_results": {"notes": ["With 2% less and more volume (steps of 0.02 in ln V), and the shape and atoms relaxed, the pressure changes by +0.21 and −0.17 GPa, which is a bulk modulus of 9.6 GPa. Each 1% of volume changes a by 0.36%, b by 0.26% and c by 0.51%, and the angles too.", "The r²SCAN+rVV10 gap changes by −11 meV when squeezed and by +9 meV when stretched, so dE/d ln V is 0.51 eV and dE/dP is −53.0 meV per GPa.", "The least direct gap changes by −20 meV when squeezed and by +20 meV when stretched, so its dE/d ln V is 1.00 eV and its dE/dP is −103.9 meV per GPa.", "A slope of under 1 eV in the volume is within the method's error, so even its sign is unsure."]}, "run_times": {"this_property": ["r²SCAN+rVV10 relaxation in a fixed cell, 11 runs (64 atoms, 90 k-points): from 31 s (5 steps) to 3.2 min (10 steps) on 16 vCPUs, summing to 18 min.", "r²SCAN+rVV10 single point with band energies, 3 runs (64 atoms, 24 k-points): from 20 s (bands at 56 k-points) to 21 s (bands at 44 k-points) on 16 vCPUs (Intel Xeon), summing to 62 s.", "Together these used 5.0 vCPU-hours."]}}